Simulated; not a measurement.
{"formula": "Ca2Ga3Al", "space_group": "Cm", "property": "relaxed structure and formation energy", "method": {"name": "r²SCAN", "program": "dft", "known_error": "On alloys and other crystals with few anions or none in our tests, it missed measured formation enthalpies by 0.05 eV per atom and volumes by 1.5% on average. Its competing phases and elements may have used any of our builds. Put on one zero, their energies agreed within 0.13 meV per atom in nine of ten, but about one magnetic run in fifty ended in another state."}, "notes": ["A learned potential took the relaxation's first steps, and DFT finished it. No distortion of lower symmetry was looked for, except any that an order of spins or orbitals brings, so the crystal may be unstable against one.", "The hull is built from a list of measured and predicted phases of these elements, in the same method. Most of those were relaxed by a learned potential and then loosely by DFT, which in a few left the potential's cell as it was.", "The states at the Fermi level are averaged over about 0.1 eV.", "A label such as Ca1 counts that element's sites, in the structure's order.", "The formation energy is relative to fcc Ca, α-Ga and fcc Al.", "Our list of phases has no other structure of this formula, so none was compared."], "structure": {"cell": {"a": 10.563, "b": 4.519, "c": 7.383, "beta": 133.57}, "sites": [["Ca", "2a", 0, 0, 0], ["Ca", "2a", 0.0891, 0, 0.5922], ["Ga", "2a", 0.3829, 0, 0.5775], ["Ga", "2a", 0.3837, 0, 0.1968], ["Ga", "2a", 0.7051, 0, 0.0194], ["Al", "2a", 0.7067, 0, 0.3945]], "relaxed_in": "r²SCAN", "before_relaxation": {"source": "a calculated one from the Alexandria database", "space_group": "Cm", "cell": {"a": 10.667, "b": 4.533, "c": 7.405, "beta": 133.15}, "sites": [["Ca", "2a", 0, 0, 0], ["Ca", "2a", 0.0922, 0, 0.5957], ["Ga", "2a", 0.3839, 0, 0.58], ["Ga", "2a", 0.3862, 0, 0.1973], ["Ga", "2a", 0.7071, 0, 0.0198], ["Al", "2a", 0.7085, 0, 0.3978]]}}, "values": {"formation_energy_eV_per_atom": -0.524, "energy_above_hull_meV_per_atom": 17, "cohesive_energy_eV_per_atom": 3.24, "band_gap_eV": 0.0, "states_at_fermi_level_per_eV_per_atom": 0.26, "unenhanced_sommerfeld_coefficient_mJ_per_K2_per_mol_of_atoms": 0.62, "density_g_per_cm3": 4.11, "volume_Å3_per_atom": 21.28, "magnetic_order": "none", "dimensions_of_bonding": 3, "is_polar": true, "nearest_neighbours_Å": {"Ga–Al": 2.63, "Ga–Ga": 2.63, "Ca–Ga": 3.06}, "neighbours": {"Ca1": "9 Ga at 3.06 to 3.34 Å, 3 Al (2 at 3.10 and 1 at 3.24 Å) and 4 Ca (1 at 3.72, 1 at 3.79 and 2 at 3.87 Å)", "Ca2": "9 Ga at 3.09 to 3.35 Å, 3 Al (1 at 3.21 and 2 at 3.36 Å) and 4 Ca (1 at 3.72, 1 at 3.79 and 2 at 3.87 Å)", "Ga1": "2 Ga at 2.63 and 2.82 Å, 2 Al at 2.63 Å and 6 Ca at 3.09 to 3.32 Å", "Ga2": "1 Al at 2.63 Å, 3 Ga (2 at 2.64 and 1 at 2.82 Å) and 6 Ca (2 at 3.10, 2 at 3.23 and 2 at 3.34 Å)", "Ga3": "3 Ga (1 at 2.63 and 2 at 2.64 Å), 1 Al at 2.76 Å and 6 Ca at 3.06 to 3.35 Å", "Al": "4 Ga (3 at 2.63 and 1 at 2.76 Å) and 6 Ca at 3.10 to 3.36 Å"}, "lowest_mixture_of_other_formulas": [{"formula": "CaGa2", "space_group": "P6_3/mmc", "share_of_atoms": 0.75, "formation_energy_eV_per_atom": -0.601, "structure_is_from": "the Materials Project"}, {"formula": "CaAl2", "space_group": "Fd-3m", "share_of_atoms": 0.25, "formation_energy_eV_per_atom": -0.363, "structure_is_from": "the Materials Project"}], "energy_above_that_mixture_meV_per_atom": 17}, "notes_on_the_results": {"notes": ["The relaxed crystal is itself among the listed phases, one from Alexandria.", "No moments survive from a start with parallel spins.", "Its electrons could fill whole bands, but these overlap the next by at least 1.12 eV."]}, "run_times": {"relaxation_and_ground_state": ["The learned potential PET-MAD, first guess at the structure, which DFT may not use (6 atoms): 13 s on 4 vCPUs (Intel Xeon).", "r²SCAN single point, 4 runs (6 atoms): from 9 s (75 k-points, spin-polarised) to 27 s (768 k-points) on 4 vCPUs (AMD EPYC), summing to 66 s.", "r²SCAN relaxation (6 atoms, 320 k-points, 6 steps): 11 s on 16 vCPUs (AMD EPYC).", "r²SCAN single point with band energies (6 atoms, 360 k-points, bands at 468 k-points): 13 s on 16 vCPUs (AMD EPYC).", "Together these used 12 vCPU-minutes."]}}